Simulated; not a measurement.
{"formula": "C12H14CdCl4N2", "space_group": "P2_1/c", "property": "relaxed structure and formation energy", "method": {"name": "r²SCAN+rVV10", "program": "dft", "known_error": "On molecular and organic crystals with hydrogen in our tests, none with a Hubbard U, it put 14 formation energies 0.1 eV per atom below their measured enthalpies, and made volumes 5% too small, on average. Its competing phases and elements may have used any of our builds. Put on one zero, their energies agreed within 0.13 meV per atom in nine of ten, but about one magnetic run in fifty ended in another state."}, "notes": ["The hull is built from a list of measured and predicted phases of these elements, in the same method. Most of those were relaxed by a learned potential and then loosely by DFT, which in a few left the potential's cell as it was.", "The formation energy leaves out zero-point energy, which matters with so much hydrogen, and in our tests those of compounds rich in N–H bonds lay 0.06 to 0.19 eV per atom below their measured enthalpies.", "An organic compound can lie far above the hull and still keep, since its bonds change only over high barriers.", "The groups are judged by their atoms' distances, and leave out bonds to metals.", "A label such as H1 counts that element's sites, in the structure's order.", "The formation energy is relative to N₂ molecules, H₂ molecules, hcp Cd, graphite and Cl₂ molecules.", "Our list of phases has no other structure of this formula, so none was compared.", "The gap in r²SCAN+rVV10 is typically 20 to 30% too narrow, by our tests."], "structure": {"cell": {"a": 14.741, "b": 7.178, "c": 7.238, "beta": 98.87}, "sites": [["N", "4e", 0.1739, 0.0249, 0.6067], ["H", "4e", 0.1302, 0.5639, 0.0223], ["H", "4e", 0.1533, 0.1611, 0.5726], ["H", "4e", 0.1651, 0.4915, 0.246], ["H", "4e", 0.2426, 0.6938, 0.8627], ["H", "4e", 0.315, 0.2047, 0.8007], ["H", "4e", 0.4012, 0.7035, 0.8057], ["H", "4e", 0.4743, 0.1978, 0.7472], ["Cd", "2a", 0, 0, 0], ["C", "4e", 0.2698, 0.0061, 0.5837], ["C", "4e", 0.2942, 0.61, 0.947], ["C", "4e", 0.3349, 0.1149, 0.6933], ["C", "4e", 0.3847, 0.6133, 0.9157], ["C", "4e", 0.4251, 0.1103, 0.661], ["C", "4e", 0.452, 0.501, 0.0193], ["Cl", "4e", 0.0245, 0.6923, 0.8159], ["Cl", "4e", 0.1749, 0.0457, 0.039]], "relaxed_in": "r²SCAN+rVV10", "before_relaxation": {"source": "a measured one from the Crystallography Open Database", "space_group": "P2_1/c", "cell": {"a": 14.765, "b": 7.271, "c": 7.363, "beta": 97.45}, "sites": [["N", "4e", 0.1716, 0.0191, 0.5947], ["H", "4e", 0.1393, 0.5557, 0.0153], ["H", "4e", 0.1529, 0.1344, 0.5735], ["H", "4e", 0.1635, 0.5127, 0.2082], ["H", "4e", 0.2529, 0.6754, 0.8677], ["H", "4e", 0.3122, 0.1808, 0.7737], ["H", "4e", 0.404, 0.6807, 0.821], ["H", "4e", 0.4634, 0.1748, 0.7283], ["Cd", "2a", 0, 0, 0], ["C", "4e", 0.2687, 0.0047, 0.5734], ["C", "4e", 0.2954, 0.6034, 0.9401], ["C", "4e", 0.3307, 0.108, 0.6814], ["C", "4e", 0.3862, 0.606, 0.9126], ["C", "4e", 0.4213, 0.1044, 0.6533], ["C", "4e", 0.4512, 0.5009, 0.017], ["Cl", "4e", 0.0261, 0.7003, 0.8063], ["Cl", "4e", 0.1711, 0.0506, 0.0269]]}}, "values": {"formation_energy_eV_per_atom": -0.312, "energy_above_hull_meV_per_atom": 135, "cohesive_energy_eV_per_atom": 4.6, "band_gap_eV": 3.62, "gap_is_direct": true, "least_direct_gap_eV": 3.62, "density_g_per_cm3": 1.93, "volume_Å3_per_atom": 11.46, "magnetic_order": "none", "covalent_groups_of_non_metals_per_formula_unit": {"C12H14N2": 1}, "dimensions_of_bonding": 2, "is_polar": false, "nearest_neighbours_Å": {"N–H": 1.04, "H–C": 1.08, "C–C": 1.38, "H–Cl": 2.12, "Cd–Cl": 2.57}, "neighbours": {"N": "3 H at 1.04 Å and 1 C at 1.45 Å", "H1, H2 and H3": "1 N at 1.04 Å, facing 1 Cl at 2.12 to 2.19 Å (N–H···Cl 155 to 167°)", "H4, H5, H6 and H7": "1 C at 1.08 Å", "Cd": "6 Cl (2 at 2.57, 2 at 2.63 and 2 at 2.65 Å) [CdCl₆ octahedron]", "C1": "2 C at 1.38 and 1.39 Å and 1 N at 1.45 Å", "C2, C3, C4 and C5": "1 H at 1.08 Å and 2 C at 1.38 to 1.40 Å (C–C–C 119 to 122°)", "C6": "3 C (2 at 1.40 and 1 at 1.48 Å)", "Cl1": "1 H at 2.19 Å (bonded to another atom) and 2 Cd at 2.63 and 2.65 Å (Cd–Cl–Cd 150°)", "Cl2": "2 H at 2.12 and 2.15 Å (bonded to other atoms) and 1 Cd at 2.57 Å"}, "lowest_mixture_of_other_formulas": [{"formula": "C", "share_of_atoms": 0.318}, {"formula": "NH4CdCl3", "space_group": "Pnma", "share_of_atoms": 0.273, "formation_energy_eV_per_atom": -0.954, "structure_is_from": "the Materials Project"}, {"formula": "CH4", "space_group": "I-43m", "share_of_atoms": 0.227, "formation_energy_eV_per_atom": -0.258, "structure_is_from": "the Materials Project"}, {"formula": "NH4Cl", "space_group": "P-43m", "share_of_atoms": 0.182, "formation_energy_eV_per_atom": -0.706, "structure_is_from": "the Materials Project"}], "energy_above_that_mixture_meV_per_atom": 135}, "measured": ["Measured at 299 K: a = 14.765 Å, b = 7.271 Å, c = 7.363 Å and β = 97.45° (Chen and Beatty, Chemical communications (Cambridge, England), 2007; COD 7101614). The relaxed volume is 3.5% smaller. In the measured cell, the relaxed fractional coordinates put every atom but H within 0.12 Å of its measured place, and every H within 0.32 Å. A measured place of H is often rough, above all where it was found with X-rays, which hardly see H and put it too near the atom that it is bonded to. One C atom's 2 nearest C in the measured crystal lie at a mean of 1.36 Å, and in the relaxed one the same atoms lie at a mean of 1.39 Å. Either the calculation or the measurement may be at fault, since published coordinates are often much less sure than the cell."], "notes_on_the_results": {"notes": ["DFT reaches this structure both by itself and after a learned potential has taken the relaxation's first steps. No distortion of lower symmetry was looked for, except any that an order of spins or orbitals brings, so the crystal may be unstable against one.", "Through its 6 Cl, Cd shares corners with 4 Cd (Cd–Cl–Cd 150°). That count leaves out N and C.", "The strongest bonds, judged by their lengths, form layers and separate C₁₂H₁₄N₂ groups, and the shortest contact between those is H–Cl at 2.12 Å. Between atoms other than H it is N–Cl at 3.12 Å.", "No moments survive from a start with parallel spins.", "The band gap is direct, at the zone-boundary point k = (0.5, 0.5, −0.5). Here k is in the reciprocal axes of the conventional cell."]}, "run_times": {"relaxation_and_ground_state": ["The learned potential PET-MAD, first guess at the structure, which DFT may not use (66 atoms): 44 s on 4 vCPUs (AMD EPYC).", "r²SCAN+rVV10 single point, 2 runs (66 atoms, spin-polarised): 14 s (12 k-points) and 20 s (18 k-points) on 16 vCPUs (AMD EPYC).", "r²SCAN+rVV10 relaxation, 3 runs (66 atoms): from 25 s (48 k-points, 2 steps) to 34 s (18 k-points, 10 steps) on 16 vCPUs (AMD EPYC), summing to 87 s.", "r²SCAN+rVV10 single point with band energies, 3 runs (66 atoms, 18 k-points): from 14 s (bands at 15 k-points) to 40 s (bands at 61 k-points) on 16 vCPUs (AMD EPYC), summing to 75 s.", "Together these used 55 vCPU-minutes."]}}